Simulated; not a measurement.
{"formula": "V3AuN", "space_group": "Pm-3m", "property": "relaxed structure and formation energy", "method": {"name": "r²SCAN", "program": "our DFT code", "known_error": "On magnetic metals in our tests, it missed measured formation enthalpies by 0.08 eV per atom and volumes by 2% on average. Its competing phases and elements may have used one too. Put on one zero, their energies agreed within 0.13 meV per atom in nine of ten, but about one magnetic run in fifty ended in another state."}, "notes": ["A learned potential took the relaxation's first steps, and DFT finished it. No distortion of lower symmetry was looked for, except any that an order of spins or orbitals brings, so the crystal may be unstable against one.", "The values with spin–orbit coupling rest on a further run, with no atom moved and the spins started along c. All the others leave it out. In our tests on six compounds, our DFT code and VASP differed by 0.01 eV per atom on average in the coupling's effect on the formation energy.", "The hull is built from a list of measured and predicted phases of these elements, in the same method. Most of those were relaxed by a learned potential and then loosely by DFT, which in a few left the potential's cell as it was.", "In our tests the cohesive energies of 22 transition metals missed by 0.4 eV per atom on average, and a compound carries its elements' errors in proportion.", "The states at the Fermi level are averaged over about 0.1 eV.", "The formation energy is relative to bcc V, fcc Au and N₂ molecules.", "r²SCAN can give a metal moments that are too large, or that the real one lacks, and can choose the wrong order."], "caution": "Some of these results are doubtful; see the notes after them.", "values": {"formation_energy_eV_per_atom": -0.729, "energy_above_hull_meV_per_atom": 0, "cohesive_energy_eV_per_atom": 5.17, "band_gap_eV": 0.0, "states_at_fermi_level_per_eV_per_atom": 0.72, "unenhanced_sommerfeld_coefficient_mJ_per_K2_per_mol_of_atoms": 1.71, "density_g_per_cm3": 9.48, "volume_Å3_per_atom": 12.74, "magnetic_order": "antiferromagnetic", "kind_of_order_is_decided_in_this_method": true, "net_moment_μB_per_formula_unit": 0.0, "formation_energy_with_spin_orbit_eV_per_atom": -0.75, "band_gap_with_spin_orbit_eV": 0.0, "states_at_fermi_level_with_spin_orbit_per_eV_per_atom": 0.72, "dimensions_of_bonding": 3, "is_polar": false, "nearest_neighbours_Å": {"V–N": 2.0, "V–Au": 2.82}, "neighbours": {"V": "2 N at 2.00 Å (180° apart), 8 V at 2.82 Å and 4 Au at 2.82 Å", "Au": "12 V at 2.82 Å [cuboctahedron]", "N": "6 V at 2.00 Å [NV₆ octahedron]"}, "shortest_distances_of_other_pairs_Å": {"Au–Au": 3.99}, "lowest_mixture_of_other_formulas": [{"formula": "V2N", "space_group": "P-31m", "share_of_atoms": 0.6, "formation_energy_eV_per_atom": -1.094, "structure_is_from": "the Materials Project"}, {"formula": "VAu2", "space_group": "Immm", "share_of_atoms": 0.24, "formation_energy_eV_per_atom": -0.168, "structure_is_from": "the Materials Project"}, {"formula": "V3Au", "space_group": "Pm-3n", "share_of_atoms": 0.16, "formation_energy_eV_per_atom": -0.121, "structure_is_from": "the Materials Project"}], "energy_above_that_mixture_meV_per_atom": -13}, "structure": {"cell": {"a": 3.994}, "sites": [["V", "3c", 0, 0.5, 0.5], ["Au", "1a", 0, 0, 0], ["N", "1b", 0.5, 0.5, 0.5]], "relaxed_in": "r²SCAN", "before_relaxation": {"source": "a calculated one from the Alexandria database", "space_group": "Pm-3m", "cell": {"a": 3.977}, "sites": [["V", "3c", 0, 0.5, 0.5], ["Au", "1a", 0, 0, 0], ["N", "1b", 0.5, 0.5, 0.5]]}}, "notes_on_the_results": {"notes": ["Another structure of this formula, one from the Materials Project in space group R-3m, lies 1992 meV per atom above the crystal.", "The relaxed crystal is itself among the listed phases, one from our own calculations.", "In its magnetic order, a distortion strains the crystal by up to 1.4%, which is averaged out in the structure that is given."]}, "run_times": {"relaxation_and_ground_state": ["The learned potential PET-OMat, first guess at the structure, which DFT may not use (5 atoms): 8 s on 4 vCPUs (Intel Xeon).", "Our DFT code, r²SCAN single point, 11 runs: from 6 s (5 atoms, 686 k-points, light settings) to 30 s (10 atoms, 432 k-points, spin-polarised, light settings) on 4 vCPUs (AMD EPYC), summing to 2.4 min.", "Our DFT code, r²SCAN single point (10 atoms, 9×9×9 k-mesh, spin-polarised): 9 s on 16 vCPUs (AMD EPYC).", "Our DFT code, r²SCAN relaxation (5 atoms, 686 k-points, spin-polarised, 8 steps): 16 s on 4 vCPUs (AMD EPYC).", "Our DFT code, r²SCAN relaxation (10 atoms, 7×7×7 k-mesh, spin-polarised, 5 steps): 9 s on 16 vCPUs (AMD EPYC).", "Our DFT code, r²SCAN single point with band energies (10 atoms, 9×9×9 k-mesh, bands at 189 k-points, spin-polarised): 17 s on 16 vCPUs (AMD EPYC).", "Our DFT code, r²SCAN single point with density of states (10 atoms, 5×5×5 k-mesh, 10×10×10 k-mesh for the density of states, spin-polarised): 11 s on 16 vCPUs (AMD EPYC).", "Our DFT code, r²SCAN+SOC single point with density of states (10 atoms, 5×5×5 k-mesh, 10×10×10 k-mesh for the density of states): 1.9 min on 16 vCPUs (AMD EPYC).", "Together these used 54 vCPU-minutes."]}}